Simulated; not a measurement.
{"formula": "Cu4In3AlSe8", "space_group": "P1", "property": "band gap", "method": {"name": "HSE06, without phonons or spin–orbit coupling, but for the values that name the coupling", "program": "dft", "known_error": "In our tests on 80 compounds of Cu or Ag, HSE06 missed the measured gap by 0.35 eV on average, and was usually too narrow."}, "notes": ["Whether the gap is direct is left open, since the calculated cell is nearly 2 copies of a smaller one, whose bands it folds together."], "structure": {"cell": {"a": 5.749, "b": 7.049, "c": 10.761, "alpha": 90.12, "beta": 74.51, "gamma": 65.94}, "sites": [["Cu", "1a", 0, 0, 0], ["Cu", "1a", 0.1216, 0.1317, 0.6359], ["Cu", "1a", 0.4911, 0.5154, 0.5113], ["Cu", "1a", 0.6203, 0.6337, 0.1257], ["In", "1a", 0.2436, 0.2579, 0.2559], ["In", "1a", 0.3764, 0.3822, 0.8757], ["In", "1a", 0.8658, 0.8826, 0.3855], ["Al", "1a", 0.7485, 0.7571, 0.7556], ["Se", "1a", 0.0646, 0.8212, 0.5824], ["Se", "1a", 0.192, 0.929, 0.1792], ["Se", "1a", 0.3131, 0.0494, 0.815], ["Se", "1a", 0.4141, 0.2142, 0.461], ["Se", "1a", 0.5906, 0.3169, 0.0656], ["Se", "1a", 0.7085, 0.4501, 0.6821], ["Se", "1a", 0.7719, 0.5723, 0.317], ["Se", "1a", 0.912, 0.7076, 0.9435]], "relaxed_in": "r²SCAN", "starting_structure": "a calculated one from the Materials Project"}, "values": {"band_gap_eV": 1.08, "gap_type": null, "least_direct_gap_eV": null, "band_gap_with_spin_orbit_eV": 1.05}, "measured": ["Measured on CuIn0.75Al0.25Se2 (alloy, I-42d): band gap 1.2 eV (film, optical transmission).", "Measured on CuIn0.75Al0.25Se2 (alloy, I-42d): band gap 1.25 eV (film, long-wavelength edge of solar-cell quantum efficiency)."], "ground_state": {"method": "r²SCAN", "program": "dft", "energy_above_hull_meV_per_atom": 3, "band_gap_eV": 0.32, "magnetic_order": "none"}, "notes_on_the_results": {"notes": ["The gap with spin–orbit coupling is HSE06's, less the 0.03 eV that the coupling takes from the gap in r²SCAN on this structure."]}, "run_times": {"this_property": ["HSE06 single point (16 atoms, 48 k-points): 54 s on 32 vCPUs (AMD EPYC).", "r²SCAN+SOC single point with band energies (16 atoms, 40 k-points, with a search for the band edges over many further k-points): 2.3 min on 16 vCPUs (AMD EPYC).", "Together these used 66 vCPU-minutes.", "Of these, the runs added for a study of the band edges with spin–orbit coupling (methods run: r²SCAN+SOC) used 37 vCPU-minutes.", "A calculation may also rest on runs that weren't added for it."]}}